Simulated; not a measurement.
{"formula": "Cu4SnP10", "space_group": "R3m", "property": "Seebeck coefficient against doping and temperature", "of": {"carriers": "holes"}, "method": {"name": "Boltzmann equation at a constant relaxation time, on HSE06's bands with spin–orbit coupling, as our own script fitted them to its levels and r²SCAN's", "program": "The DFT code and BoltzTraP2 26.3.1", "known_error": "In our tests on 16 doped crystals with gaps under 1 eV in r²SCAN, it missed 66 measured coefficients by 20 μV/K in the median, and nine in ten by under 70."}, "notes": ["BoltzTraP2 interpolated the bands from 267 k-points that symmetry leaves distinct, and misses further points near the edges by about 3 meV.", "Each mass is that of one parabolic band with as many holes and the same conductivity or Seebeck coefficient.", "The values without an axis are for grains of all orientations side by side.", "While one sign of carrier conducts, the coefficient depends on how the relaxation time changes with energy, and not on its length. The second set of values has scattering in proportion to the density of states, which in doped crystals missed measurements by more, nearly always falling short, and sometimes had the wrong sign.", "Doping only moves the Fermi level in the static crystal's bands, which is crude at 10²¹ per cm³. Phonon drag and polarons are left out, and whether the crystal can be so doped or so heated isn't calculated."], "caution": "Some of these results are doubtful; see the notes after them.", "values": {"net_doping_per_cm3": [1e+18, 1e+19, 1e+20, 1e+21], "seebeck_coefficient_microvolt_per_K": {"300 K": [430, 258, 182, 86], "600 K": [670, 475, 300, 144], "900 K": [701, 555, 362, 181]}, "seebeck_coefficient_with_scattering_by_density_of_states_microvolt_per_K": {"300 K": [314, 126, 4, 44], "600 K": [468, 273, 106, 65], "900 K": [358, 377, 197, 96]}, "seebeck_coefficient_by_axis_microvolt_per_K": {"a": {"300 K": [407, 231, 168, 83], "600 K": [653, 459, 291, 145], "900 K": [684, 552, 360, 185]}, "c": {"300 K": [485, 313, 199, 90], "600 K": [692, 496, 310, 143], "900 K": [723, 558, 363, 177]}}, "conductivity_over_relaxation_time_1e18_per_ohm_m_s": {"300 K": [0.055, 0.51, 3.9, 35], "600 K": [0.038, 0.38, 3.6, 33], "900 K": [0.034, 0.33, 3.3, 30]}, "conductivity_over_relaxation_time_by_axis_1e18_per_ohm_m_s": {"a": {"300 K": [0.058, 0.52, 3.3, 28], "600 K": [0.033, 0.33, 3.0, 26], "900 K": [0.029, 0.27, 2.7, 24]}, "c": {"300 K": [0.05, 0.5, 5.2, 49], "600 K": [0.049, 0.49, 4.9, 46], "900 K": [0.046, 0.45, 4.4, 42]}}, "undoped_seebeck_coefficient_microvolt_per_K": {"600 K": -490, "900 K": -356}, "undoped_seebeck_coefficient_with_scattering_by_density_of_states_microvolt_per_K": {"600 K": -797, "900 K": -556}, "undoped_seebeck_coefficient_by_axis_microvolt_per_K": {"a": {"600 K": -560, "900 K": -445}, "c": {"600 K": -368, "900 K": -179}}, "undoped_conductivity_over_relaxation_time_1e18_per_ohm_m_s": {"600 K": 0.00018, "900 K": 0.014}, "undoped_conductivity_over_relaxation_time_by_axis_1e18_per_ohm_m_s": {"a": {"600 K": 0.00017, "900 K": 0.014}, "c": {"600 K": 0.00019, "900 K": 0.013}}, "undoped_carriers_of_each_sign_per_cm3": {"600 K": 1200000000000000.0, "900 K": 1e+17}, "fermi_level_below_the_valence_band_top_eV": {"300 K": [-0.06, 0.01, 0.1, 0.22], "600 K": [-0.21, -0.09, 0.03, 0.19], "900 K": [-0.41, -0.23, -0.05, 0.16]}, "conductivity_mass_in_electron_masses": {"300 K": [0.51, 0.55, 0.72, 0.8], "600 K": [0.73, 0.74, 0.78, 0.86], "900 K": [0.85, 0.85, 0.87, 0.94]}, "seebeck_mass_in_electron_masses": {"300 K": [0.61, 0.72, 1.8, 3.0], "600 K": [2.0, 2.0, 2.4, 2.9], "900 K": [2.5, 2.5, 2.6, 2.7]}, "highest_power_factor_over_relaxation_time_1e10_W_per_m_K2_s": {"300 K": 28, "600 K": 68, "900 K": 99}, "doping_at_that_power_factor_per_cm3": {"300 K": 6e+20, "600 K": 1e+21, "900 K": 1e+21}, "seebeck_coefficient_at_that_power_factor_microvolt_per_K": {"300 K": 111, "600 K": 144, "900 K": 181}, "gap_of_these_bands_eV": 1.04}, "structure": {"cell": {"a": 7.276, "c": 17.762}, "sites": [["Cu", "3a", 0, 0, 0], ["Cu", "9b", 0.1632, 0.8368, 0.2067], ["Sn", "3a", 0, 0, 0.4279], ["P", "3a", 0, 0, 0.873], ["P", "9b", 0.1631, 0.8369, 0.832], ["P", "9b", 0.1647, 0.8353, 0.7092], ["P", "9b", 0.1713, 0.8287, 0.3326]], "relaxed_in": "r²SCAN", "starting_structure": "a calculated one from the Materials Project"}, "ground_state": {"method": "r²SCAN", "program": "dft", "energy_above_hull_meV_per_atom": 0, "magnetic_order": "none"}, "notes_on_the_results": {"notes": ["The bands are r²SCAN's, corrected by a fit to HSE06's own levels at 34 k-points. Near the edges the fit misses a point that is left out of it by about 7 meV, on average.", "The bands have a gap of 1.04 eV, against a gap of 0.59 eV in r²SCAN with spin–orbit coupling.", "Within 0.3 eV of their top, the valence bands have maxima at Γ (one valley) and at Γ (one valley, 0.09 eV lower).", "The undoped crystal's own electrons and holes change the coefficient by 10 μV/K or more up to 10¹⁸ per cm³ at 900 K, and the second set's often at heavier doping and lower temperature too. Those values hang on the gap, and on giving electrons and holes the same relaxation time.", "The undoped values hang on the gap, and the coefficient above all on the assumption that electrons and holes have the same relaxation time. At 600 K they hold only for a perfect crystal, since a real one's defects can outnumber so few carriers. At 600 K the coefficient can be tens of μV/K off, since the sums count no state over 18 kT from the Fermi level. At 300 K the gap is too wide for the sums to give them.", "The highest power factor is sought among the dopings of 10¹⁷ to 10²¹ per cm³ that give the coefficient the carriers' own sign, and leave the Fermi level within 0.5 eV of the gap. At 600 and 900 K it is still rising at one of those limits.", "The remaining notes are on the crystal's structure and ground state.", "At its size, the gap in r²SCAN is typically 20 to 40% too narrow, by our tests, and can be under half the real one."]}, "run_times": {"this_property": ["r²SCAN+SOC single point with band energies, 8 runs (15 atoms, 4×4×4 k-mesh): from 15 s (bands at 4 k-points) to 59 s (bands at 76 k-points) on 16 vCPUs (AMD EPYC), summing to 5.1 min.", "Gaussian-process model of a hybrid's correction to the bands, 3 runs: 2 to 3 s each on 4 vCPUs, summing to 7 s.", "HSE06+SOC single point with band energies, 2 runs (15 atoms, 16 k-points, light settings): 4.9 min (bands at 12 k-points) and 6.9 min (bands at 18 k-points) on 16 vCPUs (AMD EPYC).", "BoltzTraP2, band interpolation and Boltzmann transport (15 atoms, 26 bands, 267 irreducible k-points): 13 s on 4 vCPUs (AMD EPYC).", "BoltzTraP2, band interpolation and search for valleys (15 atoms, 26 bands, 267 irreducible k-points): 10 s on 4 vCPUs (AMD EPYC).", "Together these used 4.6 vCPU-hours."]}}